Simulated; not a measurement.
{"formula": "Pb(OH)I", "space_group": "Pnma", "property": "band gap", "method": {"name": "HSE06, without phonons or spin–orbit coupling, but for the values that name the coupling", "program": "dft", "known_error": "In our tests on ten halides of Tl or Pb, HSE06 without spin–orbit coupling missed the measured gap by 0.3 eV on average, either way."}, "notes": ["HSE06's band edges were sought on its k-mesh, at points where the ground state's bands lie at or near their edges, and where its own levels pointed to a narrower gap. So a place that symmetry doesn't fix is usually taken from those bands, and is only rough.", "The change that spin–orbit coupling makes to the gap is from HSE06 made self-consistent with it.", "In our tests on five halides of Tl or Pb, HSE06's gap with the coupling was 0.4 to 1.0 eV narrower than the measured one.", "Coordinates of k are in the reciprocal axes of the conventional cell."], "values": {"band_gap_eV": 3.68, "gap_type": "indirect", "valence_top_at": "Γ", "conduction_bottom_at": "near k = (0.33, 0, 0)", "least_direct_gap_eV": 3.77, "least_direct_gap_at": "near k = (0.27, 0, 0)", "band_gap_with_spin_orbit_eV": 3.07, "least_direct_gap_with_spin_orbit_eV": 3.19}, "structure": {"cell": {"a": 7.913, "b": 4.233, "c": 10.558}, "sites": [["Pb", "4c", 0.1803, 0.25, 0.0794], ["O", "4c", 0.3858, 0.25, 0.4656], ["H", "4c", 0.3145, 0.25, 0.3911], ["I", "4c", 0.4483, 0.25, 0.819]], "relaxed_in": "r²SCAN", "starting_structure": "a calculated one from the Materials Project"}, "ground_state": {"method": "r²SCAN", "program": "dft", "energy_above_hull_meV_per_atom": 0, "band_gap_eV": 3.24, "band_gap_with_spin_orbit_eV": 2.63, "magnetic_order": "none"}, "notes_on_the_results": {"notes": ["At their nearest, the two edges' k-points lie 0.26 Å⁻¹ apart."]}, "run_times": {"this_property": ["HSE06 single point with band energies, 2 runs (16 atoms): 22 s (18 k-points, bands at 2 k-points) and 29 s (20 k-points, bands at 10 k-points) on 16 vCPUs (AMD EPYC).", "HSE06+SOC single point with band energies (16 atoms, 18 k-points, bands at 2 k-points): 2.0 min on 32 vCPUs (AMD EPYC).", "Together these used 79 vCPU-minutes."]}}